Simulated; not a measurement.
{"formula": "Ti4AsN3", "space_group": "P6_3/mmc", "property": "band gap", "method": {"name": "HSE06, without phonons or spin–orbit coupling", "program": "dft", "known_error": "In our tests HSE06 closed several narrow gaps, of up to 0.3 eV, and an optical one of 0.75 eV. A zero can also be false where the real crystal has a lower symmetry."}, "notes": ["The calculation keeps the crystal's symmetry, so it could miss a gap that needs orbitals or charges to order, or atoms to pair."], "structure": {"cell": {"a": 3.075, "c": 21.598}, "sites": [["Ti", "4e", 0, 0, 0.1632], ["Ti", "4f", "1/3", "2/3", 0.0574], ["As", "2c", "1/3", "2/3", 0.25], ["N", "2a", 0, 0, 0], ["N", "4f", "1/3", "2/3", 0.6112]], "relaxed_in": "r²SCAN", "starting_structure": "a calculated one from the Open Quantum Materials Database"}, "values": {"band_gap_eV": 0.0}, "ground_state": {"method": "r²SCAN", "program": "dft", "energy_above_hull_meV_per_atom": 69, "band_gap_eV": 0.0, "magnetic_order": "none"}, "run_times": {"this_property": ["HSE06 single point with band energies (16 atoms, 162 k-points, bands at 7 k-points): 38 s on 16 vCPUs (AMD EPYC).", "HSE06 single point (16 atoms, 162 k-points): 24 s on 16 vCPUs (AMD EPYC).", "Together these used 17 vCPU-minutes."]}}